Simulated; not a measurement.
{"property": "formation energy and charge levels of a defect in a 2D semiconductor or insulator", "host": "monolayer SnSe (puckered)", "formula": "SnSe", "defect": "an adatom of O", "symbol": "O_ad", "series": ["Adatoms on monolayer SnSe, with what is put in changing", "Monolayers with O as an adatom, with the host changing"], "method": "Plane-wave PAW DFT in our DFT code, on a free-standing monolayer that repeats only in its plane, with no symmetry and no vibrations. r²SCAN+rVV10 made 117 rough relaxations in a cell of 48 sites at one k-point, from different sites, remade bonds, random moves and net spins, and from the lowest neutral shapes among 120 relaxations in the learned potential PET-MAD and in another. r²SCAN+rVV10 relaxed the lowest few at each charge in the main cell of 100 sites at Γ, and HSE06, which has no dispersion here, relaxed the lowest few of those, and each charge's shape at the next. r²SCAN+rVV10 also tried HSE06's lowest. rev-vdW-DF2 relaxed only r²SCAN+rVV10's lowest, or failing that HSE06's. Each of these three functionals has its own lattice, which is held. Forces were brought under 0.025 eV/Å. The charges from −2 to +2 were tried. The screened hybrid is a single point on HSE06's structure. It is r²SCAN with a share of exact exchange that follows the sheet's calculated screening, from 7% at short range to 100% at long range. Spin–orbit coupling is only in the values that name it, which are single points with any moment along the normal. Each listed charge's lowest state in the main cell was tested by our DFT code's search for lower electronic states. A charged cell is corrected to a lone defect by our own form of the dielectric-slab correction (after Komsa and others, Phys. Rev. X 4, 031044), with r²SCAN+rVV10's static polarisabilities and the far atoms' potentials.", "lab_check_and_known_error": "This kind missed its lab check for levels, sites and ionisation energies, and passed it for the type of doping. The levels were measured by tunnelling in Mo and W dichalcogenides on substrates, while these sheets are free, and are themselves uncertain by 0.1 to 0.35 eV. With spin–orbit shifts added, HSE06's one-electron levels missed 21 measured depths by 0.30 eV on average (14% of the gap, against a mark of 10%), mostly by being shallower, and ordered 87% of clearly different pairs rightly. Its charge transition levels missed 12 by 0.29 eV (15%), the screened hybrid's by 0.27 (14%), and both ordered only 55% rightly. HSE06 had the measured type of doping in 24 of 26 cases, and the site, shape or spin in 10 of 14, some of them measured on thicker crystals, and two hosts' ionisation energies missed by 3% on average. Before doubtful measurements were set aside those were 25 of 29, 10 of 15 and, for three hosts, 6%. No formation energy was checked against a measurement. In r²SCAN+rVV10, and mostly in Mo and W dichalcogenides, a cell about twice as large moved formation energies and levels by 0.02 eV on average (under 1% of the mean energy or gap), though a shallow carrier's can move by 0.2. In that functional VASP repeated 49 formation energies to 0.02 eV on average (0.7% of their mean size), and 99 levels to under 0.01 eV (0.3% of the gap). In 59 cases from across this kind, a search with three times the starts found an HSE06 state that was over 0.1 eV lower (4% of a typical gap) at 10 of 195 charges, by up to 0.85 eV, though at none in a Mo or W dichalcogenide.", "definitions": "A defect counts as named while its guests stay near their sites and no other atom leaves its own by most of a bond. Other defects of the same atoms, such as swaps, weren't searched in full. Charge transition levels are thermodynamic, between the lowest shapes and spins found at each charge, and include the weakly screened energy of charging a sheet in vacuum. Of the band gaps, only the screened hybrid's and G₀W₀'s have that energy too, so a level just beyond another method's edge (a negative depth) can be inside a free sheet's gap. The screened hybrid's depths can be a few tenths of an eV too large, as its gap is mostly wider than G₀W₀'s and lacks spin–orbit coupling. A substrate or a dielectric would narrow the gap, and make donors and acceptors shallower. A carrier spreads over the cell if its mean weight on the outer half of the atoms is over 60% of that on all. A charge that is only such a carrier isn't counted, and a method that doesn't hold a charge has no value for its levels. A defect that is positive at mid-gap acts as a donor, and one that is negative as an acceptor, while a neutral one may still be a deep trap. There two charges are given where a level lies within 0.1 eV, and a neutral defect's spread carrier counts as given up. The screening length is 2π times the in-plane polarisability. One-electron levels are Kohn–Sham eigenvalues above that method's valence band, aligned by the far atoms with no charge correction. They're among the ten bands on either side of the last filled one, less those that spread over the cell. Without spin or spin–orbit coupling each holds two electrons. HSE06's solid reservoirs have r²SCAN+rVV10's cells, which are scaled to its own minimum unless they hold layers, chains or molecules. In a limit that is rich in one of the host's elements, the monolayer sets the other's, and no further compound is considered. A method in which the monolayer is unstable against its elements has no such limits. Heights count from the bent sheet, and nearest atoms are in Å from the defect's middle, with z along the normal. Moments are Hirshfeld's. A small v is a vacancy.", "notes": ["In HSE06 and r²SCAN+rVV10 neutral O_ad is metastable, since the same atoms are lower as another defect, which is described at the end. No barrier between them was calculated, and no other neutral value is of that form.", "O_ad(+2) fits the model of its charge poorly, so its correction is less sure.", "O_ad(-1) bends or strains the whole cell, so its energy depends on the cell's size.", "O_ad(-2) bends or strains the whole cell, so its energy depends on the cell's size.", "O_ad(-2) fits the model of its charge poorly, so its correction is less sure.", "O_ad(-2) ended with another shape in rev-vdW-DF2 than it started with.", "At the charge +2 the atoms ended as another defect than HSE06's, or didn't settle, in rev-vdW-DF2, so those values are left out.", "At the charge +1 the atoms ended in HSE06 as another defect than when neutral, or didn't settle, so the levels and the stable charges leave it out.", "In the screened hybrid the charge +2 is stable over less than 0.15 eV, which is within the method's error."], "host_values": {"lattice_constants_Å": {"HSE06": [4.196, 4.51], "r²SCAN+rVV10": [4.168, 4.492], "rev-vdW-DF2": [4.267, 4.393]}, "bonds_in_HSE06_Å": {"Sn–Se": [2.69, 2.82]}, "band_gap_eV": {"HSE06": 1.6, "screened hybrid": 2.19, "r²SCAN+rVV10": 1.39, "rev-vdW-DF2": 1.01, "r²SCAN+rVV10 with spin–orbit coupling": 1.3, "G₀W₀ from r²SCAN, on HSE06's structure": 2.22}, "valence_band_from_the_vacuum_eV": {"HSE06": -4.77, "screened hybrid": -5.08, "r²SCAN+rVV10": -4.65, "rev-vdW-DF2": -4.53, "r²SCAN+rVV10 with spin–orbit coupling": -4.64}, "static_screening_length_in_r²SCAN+rVV10_Å": 116.7, "carriers_trapped_by_the_perfect_sheet": {"about": "In the same cells and methods, the sheet with no defect was searched for a pair of holes or of electrons that traps itself, from joined atoms and broken bonds, and in HSE06 for a single carrier, from a few distortions. A positive depth means that they are lower trapped than in the band, and a negative one that the state is metastable. No barrier to trapping was calculated, and none of this was checked against a measurement.", "states": [{"carriers": "two electrons", "structure_in_HSE06": "Of the host's atoms, these have drawn together: Se–Sn from 3.37 to 2.87 Å, Se–Sn from 3.37 to 2.95 Å and Sn–Sn from 4.20 to 3.13 Å. Of the host's atoms, these have drawn apart: Se–Sn from 2.82 to 3.43 Å (×2). The sheet bends by 0.4 Å across the cell.", "transition": "(0/-2)", "below_the_conduction_band_eV": {"HSE06": -0.22, "screened hybrid": 0.1, "r²SCAN+rVV10": -0.31}}]}, "formation_energy_eV_per_formula_unit": {"HSE06": -0.79, "r²SCAN+rVV10": -0.65, "rev-vdW-DF2": -0.69}}, "formation_energy_when_neutral_eV": {"caution": "Some of these results are doubtful; see the notes after them.", "from O₂ gas": {"HSE06": -0.68, "r²SCAN+rVV10": -0.88, "rev-vdW-DF2": -0.66}, "notes_on_the_results": {"caution": ["In HSE06 the neutral adatom has moved one of the sheet's atoms 1.4 Å off its site, so this isn't a plain adatom's value. At the charge 0 the same atoms were 0.2 eV lower as another defect, in HSE06, which isn't counted. The defect bends or strains the whole cell, so its energies depend on the cell's size, and a substrate would change them."]}}, "energy_released_as_the_free_neutral_atom_joins_the_sheet_eV": {"HSE06": 3.4, "r²SCAN+rVV10": 3.71, "rev-vdW-DF2": 3.75}, "charge_with_the_Fermi_level_at_mid_gap": {"r²SCAN+rVV10": "0"}, "charges_stable_within_the_gap": {"HSE06": [0, -2], "screened hybrid": [2, 0, -2]}, "charge_transition_levels": [{"transition": "(+2/0)", "caution": "Some of these results are doubtful; see the notes after them.", "from_the_vacuum_eV": {"HSE06": -4.85, "screened hybrid": -4.96, "r²SCAN+rVV10": -4.89, "r²SCAN+rVV10 with spin–orbit coupling": -4.9}, "above_the_valence_band_eV": {"HSE06": -0.08, "screened hybrid": 0.12, "r²SCAN+rVV10": -0.24, "r²SCAN+rVV10 with spin–orbit coupling": -0.25}, "below_the_conduction_band_eV": {"HSE06": 1.68, "screened hybrid": 2.07, "r²SCAN+rVV10": 1.63, "r²SCAN+rVV10 with spin–orbit coupling": 1.55}, "notes_on_the_results": {"caution": ["In HSE06 the neutral adatom has moved one of the sheet's atoms 1.4 Å off its site, so this isn't a plain adatom's value. At the charge 0 the same atoms were 0.2 eV lower as another defect, in HSE06, which isn't counted. The charge +1 is left out, and may be lower than both at this level, which therefore doesn't show a negative U."]}}, {"transition": "(0/-1)", "caution": "Some of these results are doubtful; see the notes after them.", "from_the_vacuum_eV": {"HSE06": -3.47, "screened hybrid": -3.54, "r²SCAN+rVV10": -3.6, "rev-vdW-DF2": -3.81, "r²SCAN+rVV10 with spin–orbit coupling": -3.6}, "above_the_valence_band_eV": {"HSE06": 1.3, "screened hybrid": 1.55, "r²SCAN+rVV10": 1.06, "rev-vdW-DF2": 0.72, "r²SCAN+rVV10 with spin–orbit coupling": 1.04}, "below_the_conduction_band_eV": {"HSE06": 0.3, "screened hybrid": 0.64, "r²SCAN+rVV10": 0.33, "rev-vdW-DF2": 0.29, "r²SCAN+rVV10 with spin–orbit coupling": 0.26}, "notes_on_the_results": {"caution": ["In HSE06 the neutral adatom has moved one of the sheet's atoms 1.4 Å off its site, so this isn't a plain adatom's value. In rev-vdW-DF2 a carrier spreads over the cell, unlike in HSE06. At the charge 0 the same atoms were 0.2 eV lower as another defect, in HSE06, which isn't counted. At the charge -1 the same atoms were 0.3 eV lower as another defect, in r²SCAN+rVV10's rough search, which isn't counted. In HSE06 the charge -1 is never the lowest (negative U)."]}}, {"transition": "(-1/-2)", "caution": "Some of these results are doubtful; see the notes after them.", "from_the_vacuum_eV": {"HSE06": -4.08, "screened hybrid": -4.14, "r²SCAN+rVV10": -4.1, "rev-vdW-DF2": -4.1, "r²SCAN+rVV10 with spin–orbit coupling": -4.11}, "above_the_valence_band_eV": {"HSE06": 0.69, "screened hybrid": 0.94, "r²SCAN+rVV10": 0.55, "rev-vdW-DF2": 0.43, "r²SCAN+rVV10 with spin–orbit coupling": 0.53}, "below_the_conduction_band_eV": {"HSE06": 0.91, "screened hybrid": 1.25, "r²SCAN+rVV10": 0.83, "rev-vdW-DF2": 0.58, "r²SCAN+rVV10 with spin–orbit coupling": 0.77}, "notes_on_the_results": {"caution": ["In rev-vdW-DF2 a carrier spreads over the cell, unlike in HSE06. At the charge -1 the same atoms were 0.3 eV lower as another defect, in r²SCAN+rVV10's rough search, which isn't counted. At the charge -2 the same atoms were 0.5 eV lower as another defect, in r²SCAN+rVV10's rough search, which isn't counted. In HSE06 the charge -1 is never the lowest (negative U)."]}}, {"transition": "(0/-2)", "caution": "Some of these results are doubtful; see the notes after them.", "from_the_vacuum_eV": {"HSE06": -3.78, "screened hybrid": -3.84, "r²SCAN+rVV10": -3.85, "rev-vdW-DF2": -3.96, "r²SCAN+rVV10 with spin–orbit coupling": -3.86}, "above_the_valence_band_eV": {"HSE06": 1.0, "screened hybrid": 1.24, "r²SCAN+rVV10": 0.8, "rev-vdW-DF2": 0.58, "r²SCAN+rVV10 with spin–orbit coupling": 0.79}, "below_the_conduction_band_eV": {"HSE06": 0.6, "screened hybrid": 0.95, "r²SCAN+rVV10": 0.58, "rev-vdW-DF2": 0.44, "r²SCAN+rVV10 with spin–orbit coupling": 0.51}, "notes_on_the_results": {"caution": ["In HSE06 the neutral adatom has moved one of the sheet's atoms 1.4 Å off its site, so this level may join two forms. At the charge 0 the same atoms were 0.2 eV lower as another defect, in HSE06, which isn't counted. At the charge -2 the same atoms were 0.5 eV lower as another defect, in r²SCAN+rVV10's rough search, which isn't counted."]}}], "agreement_of_the_methods": "HSE06, r²SCAN+rVV10 and rev-vdW-DF2 agree on the sign of the formation energy from the elements, and span 0.22 eV, or 25% of the largest. From the vacuum, the 3 functionals' (+2/0) levels span 0.11 eV, or 7% of HSE06's gap. From the vacuum, the 4 functionals' (0/-1) levels span 0.34 eV, or 21% of HSE06's gap. From the vacuum, the 4 functionals' (-1/-2) levels span 0.06 eV, or 4% of HSE06's gap. From the vacuum, the 4 functionals' (0/-2) levels span 0.18 eV, or 11% of HSE06's gap.", "states": [{"charge": 2, "method": "HSE06", "net_spin_μB": 0, "structure": "One Sn lies 0.44 Å outwards and 1.05 Å sideways from a site of Sn, with 1 O at 2.05 Å and 2 Se at 2.82 and 2.90 Å. From it, that site's other neighbours are 1 Se at 4.00 Å. One Se lies 0.59 Å outwards and 1.19 Å sideways from a site of Se, with 2 Sn at 2.52 and 2.78 Å. From it, that site's other neighbours are 1 Sn at 4.57 Å. One O lies 0.17 Å beyond the sheet's outer plane of atoms, bridging two atoms, with 2 Sn at 1.93 and 2.05 Å. Those two sites are 2.82 Å apart. Of the host's atoms, these have drawn together: Se–Sn from 3.37 to 2.57 Å, Se–Sn from 3.37 to 2.86 Å and Se–Sn from 3.37 to 2.89 Å. Of the host's atoms, these have drawn apart: Se–Sn from 2.82 to 3.63 Å. The sheet bends by 0.2 Å across the cell.", "Bader_charges_e": ["Sn +1.19", "Se -0.70", "O -1.28"], "one_electron_levels_in_the_gap_eV": {"HSE06": [], "r²SCAN+rVV10 with spin–orbit coupling": ["0.92 (×2): empty"]}, "charge_correction_eV": 1.72, "nearest_atoms": ["Sn 0.86 1.49 1.84", "Se 0.44 -1.67 1.77", "O -1.07 0.88 1.50", "Sn -2.74 1.43 0.70", "Sn -0.15 -1.08 -0.87", "Se 1.73 1.53 -0.85", "Sn 1.68 -3.64 0.80", "Se -0.16 4.08 1.03", "Se 4.06 -0.84 1.23", "Sn -2.33 -3.38 1.53", "Se 3.97 3.84 1.35", "Se -4.35 -0.51 1.16", "Se -2.33 1.72 -1.77", "Se -0.28 -5.33 1.09", "Se -2.30 -2.96 -1.13", "Se 1.82 -2.95 -1.64", "Sn 3.87 3.35 -1.28", "Se -4.07 3.56 1.23", "Sn -0.05 3.51 -1.64", "Sn 6.01 1.09 1.50"]}, {"charge": 0, "method": "HSE06", "net_spin_μB": 0, "structure": "One Sn lies 0.68 Å outwards and 1.20 Å sideways from a site of Sn, with 1 O at 2.04 Å and 2 Se at 2.81 and 2.94 Å. From it, that site's other neighbours are 1 Se at 4.19 Å. One O lies 0.88 Å beyond the sheet's outer plane of atoms, bridging two atoms, with 2 Sn at 1.92 and 2.04 Å. Of the host's atoms, these have drawn together: Se–Sn from 3.37 to 2.57 Å, Se–Sn from 3.37 to 2.76 Å, Se–Sn from 3.37 to 2.77 Å (×2), Se–Sn from 3.37 to 2.81 Å and Se–Sn from 3.37 to 2.84 Å (×3), among others. Of the host's atoms, these have drawn apart: Se–Sn from 2.82 to 3.30 Å, Se–Sn from 2.82 to 3.32 Å, Se–Sn from 2.82 to 3.33 Å, Se–Sn from 2.82 to 3.35 Å and Se–Sn from 2.82 to 3.37 Å, among others. The sheet bends by 0.3 Å across the cell.", "Bader_charges_e": ["Sn +1.16", "O -1.26"], "one_electron_levels_in_the_gap_eV": {"HSE06": [], "r²SCAN+rVV10 with spin–orbit coupling": []}, "nearest_atoms": ["Sn 0.28 -0.05 2.27", "O -1.76 0.12 2.38", "Se 1.37 0.18 -0.45", "Sn -3.17 0.16 1.10", "Se -0.49 -2.57 1.31", "Se -0.47 2.81 1.24", "Se 3.71 -2.32 1.49", "Se 3.60 2.61 1.53", "Se -4.51 2.34 1.35", "Se -2.39 0.07 -1.30", "Sn 3.43 1.96 -1.05", "Se -4.86 -1.76 1.37", "Sn -0.34 2.07 -1.35", "Sn 3.64 -2.44 -1.17", "Sn 5.59 -0.34 1.69", "Sn -0.62 -2.33 -1.33"], "next_states_found": [{"higher_by_eV": {"HSE06": 0.16}, "net_spin_μB": 0, "structure": "One Sn lies 0.76 Å outwards and 1.38 Å sideways from a site of Sn, with 1 O at 2.06 Å and 2 Se at 2.84 and 2.94 Å. From it, that site's other neighbours are 2 Se at 3.18 and 4.47 Å. One O lies 0.90 Å beyond the sheet's outer plane of atoms, bridging two atoms, with 2 Sn at 1.92 and 2.06 Å. Of the host's atoms, these have drawn together: Se–Sn from 3.37 to 2.97 Å. The sheet bends by 0.3 Å across the cell."}]}, {"charge": -1, "method": "HSE06", "net_spin_μB": 1, "structure": "One Sn lies 0.70 Å outwards and 1.18 Å sideways from a site of Sn, with 1 O at 2.02 Å and 2 Se at 2.83 and 2.97 Å. From it, that site's other neighbours are 1 Se at 4.22 Å. One O lies 0.99 Å beyond the sheet's outer plane of atoms, bridging two atoms, with 2 Sn at 1.95 and 2.02 Å. Of the host's atoms, these have drawn together: Se–Sn from 3.37 to 2.75 Å, Se–Sn from 3.37 to 2.81 Å, Se–Sn from 3.37 to 2.82 Å, Se–Sn from 3.37 to 2.84 Å and Se–Sn from 3.37 to 2.85 Å (×2), among others. Of the host's atoms, these have drawn apart: Se–Sn from 2.82 to 3.30 Å, Se–Sn from 2.82 to 3.31 Å, Se–Sn from 2.82 to 3.32 Å, Se–Sn from 2.82 to 3.33 Å and Se–Sn from 2.82 to 3.42 Å, among others. The sheet bends by 0.3 Å across the cell.", "largest_moments_μB": ["Sn 0.21", "Se 0.17", "Se 0.14", "Se 0.07", "O 0.06", "Sn 0.05"], "Bader_charges_e": ["Sn +1.15", "O -1.27"], "one_electron_levels_in_the_gap_eV": {"HSE06": ["0.43: up, filled, 54% on Se, 41% on Sn, 5% on O", "1.07: down, empty, 49% on Se, 46% on Sn, 5% on O"], "r²SCAN+rVV10 with spin–orbit coupling": ["0.19: filled", "0.58: empty"]}, "charge_correction_eV": 0.45, "nearest_atoms": ["Sn 0.27 -0.03 2.38", "O -1.72 0.11 2.63", "Se 1.36 0.15 -0.38", "Sn -3.31 0.12 1.49", "Se -0.51 -2.57 1.40", "Se -0.52 2.79 1.33", "Se 3.70 -2.34 1.52", "Se 3.57 2.62 1.56", "Sn 3.37 1.95 -1.02", "Se -2.48 0.05 -1.03", "Sn -0.46 1.97 -1.25", "Se -4.64 2.59 1.52", "Sn -0.72 -2.22 -1.23", "Sn 3.59 -2.44 -1.13", "Sn 5.57 -0.33 1.71", "Se -5.05 -2.12 1.51"], "next_states_found": [{"higher_by_eV": {"HSE06": 0.05}, "net_spin_μB": 1, "structure": "One Sn lies 0.75 Å outwards and 1.13 Å sideways from a site of Sn, with 1 O at 2.03 Å and 3 Se at 2.93, 3.00 and 3.02 Å. From it, that site's other neighbours are 1 Se at 4.17 Å. One O lies 1.22 Å beyond the sheet's outer plane of atoms, bridging two atoms, with 2 Sn at 1.97 and 2.03 Å. Of the host's atoms, these have drawn together: Se–Sn from 3.37 to 2.96 Å. The sheet bends by 0.2 Å across the cell."}, {"higher_by_eV": {"HSE06": 0.1}, "net_spin_μB": 1, "structure": "One O lies 1.16 Å beyond the sheet's outer plane of atoms, bridging two atoms, with 2 Sn at 1.98 Å. Of the host's atoms, these have drawn together: Se–Sn from 3.37 to 2.92 Å (×2). Of the host's atoms, these have drawn apart: Se–Sn from 2.82 to 3.48 Å and Se–Sn from 2.82 to 3.49 Å. The sheet bends by 0.8 Å across the cell."}]}, {"charge": -2, "method": "HSE06", "net_spin_μB": 0, "structure": "One O lies 1.19 Å beyond the sheet's outer plane of atoms, bridging two atoms, with 2 Sn at 1.99 Å. Of the host's atoms, these have drawn together: Se–Sn from 3.37 to 2.93 Å and Se–Sn from 3.37 to 2.94 Å. Of the host's atoms, these have drawn apart: Se–Sn from 2.82 to 3.47 Å and Se–Sn from 2.82 to 3.48 Å. The sheet bends by 0.8 Å across the cell.", "Bader_charges_e": ["O -1.30"], "one_electron_levels_in_the_gap_eV": {"HSE06": [], "r²SCAN+rVV10 with spin–orbit coupling": []}, "charge_correction_eV": 1.82, "nearest_atoms": ["O 0.00 0.00 3.27", "Sn 1.76 -0.70 2.68", "Sn -1.76 -0.72 2.68", "Se -0.01 2.61 1.65", "Se 0.00 -2.83 1.79", "Se -1.99 -0.18 -0.09", "Se 1.98 -0.17 -0.10"], "next_states_found": [{"higher_by_eV": {"HSE06": 0.02}, "net_spin_μB": 0, "structure": "One Sn lies 0.74 Å outwards and 0.84 Å sideways from a site of Sn, with 1 O at 2.00 Å and 2 Se at 2.77 and 2.87 Å. From it, that site's other neighbours are 1 Se at 3.76 Å. One O lies 1.18 Å beyond the sheet's outer plane of atoms, bridging two atoms, with 2 Sn at 1.97 and 2.00 Å. Of the host's atoms, these have drawn together: Se–Sn from 3.37 to 2.85 Å and Se–Sn from 3.37 to 2.96 Å. Of the host's atoms, these have drawn apart: Se–Sn from 2.82 to 3.80 Å. The sheet bends by 0.7 Å across the cell."}]}], "lowest_neutral_shapes_of_the_search": [{"method": "r²SCAN+rVV10, roughly, in the small cell", "above_the_lowest_eV": 0.0, "net_spin_μB": 0, "structure": "One Sn lies 0.76 Å outwards and 1.32 Å sideways from a site of Sn, with 1 O at 2.08 Å, 3 Se at 2.86 and 3.00 (×2) Å and 1 Sn at 3.33 Å. From it, that site's other neighbours are 1 Se at 4.30 Å. One O lies 0.99 Å beyond the sheet's outer plane of atoms, bridging two atoms, with 2 Sn at 1.93 and 2.08 Å. Of the host's atoms, these have drawn together: Se–Sn from 3.36 to 2.95 Å."}, {"method": "r²SCAN+rVV10, roughly, in the small cell", "above_the_lowest_eV": 0.03, "net_spin_μB": 0, "structure": "One O lies 0.23 Å beyond the sheet's outer plane of atoms, with 1 Se at 1.81 Å and 2 Sn at 2.26 and 2.28 Å."}, {"method": "r²SCAN+rVV10, roughly, in the small cell", "above_the_lowest_eV": 0.03, "net_spin_μB": 0, "structure": "One Sn lies 0.70 Å outwards and 1.23 Å sideways from a site of Sn, with 1 O at 2.07 Å and 3 Se at 2.81 and 3.00 (×2) Å. From it, that site's other neighbours are 1 Se at 4.15 Å. One O lies 1.02 Å beyond the sheet's outer plane of atoms, bridging two atoms, with 2 Sn at 1.92 and 2.07 Å. Of the host's atoms, these have drawn together: Se–Sn from 3.36 to 2.61 Å, Se–Sn from 3.36 to 2.89 Å, Se–Sn from 3.36 to 2.93 Å (×2) and Se–Sn from 3.36 to 2.97 Å. Of the host's atoms, these have drawn apart: Se–Sn from 2.81 to 3.42 Å and Se–Sn from 2.81 to 3.62 Å."}, {"method": "r²SCAN+rVV10, roughly, in the small cell", "above_the_lowest_eV": 0.21, "net_spin_μB": 0, "structure": "One O lies 0.66 Å beyond the sheet's outer plane of atoms, bridging two atoms, with 1 Se at 1.79 Å and 1 Sn at 2.05 Å. Of the host's atoms, these have drawn apart: Se–Sn from 2.81 to 3.54 Å."}], "the_same_neutral_atoms_as_another_defect": {"lower_by_eV": {"HSE06": 0.21, "r²SCAN+rVV10": 0.24}, "method": "HSE06", "net_spin_μB": 0, "structure": "One Sn lies 1.48 Å beyond the sheet's outer plane of atoms, with 1 O at 2.01 Å and 2 Se at 2.76 Å. One O lies 1.34 Å beyond the sheet's outer plane of atoms, bridging two atoms, with 2 Sn at 1.93 and 2.01 Å. A site of Sn is empty, and around it Se–Se is 4.18 (×2) and 4.43 Å, against 3.95 and 4.20 Å in the perfect sheet."}, "run_times": ["r²SCAN+rVV10 single point in our DFT code (48 atoms): 23 s on 4 vCPUs (AMD EPYC).", "r²SCAN+rVV10 rough relaxations of the search, up to eight in turn, in our DFT code, 20 runs (49 atoms): 88 to 2,492 s each on 4 vCPUs (AMD EPYC, Intel Xeon).", "relaxations with a learned potential, and not DFT (49 atoms): 8 s on one shared H100.", "relaxations with the learned potential PET-MAD, and not DFT (49 atoms): 162 s on 16 vCPUs (AMD EPYC).", "r²SCAN+rVV10 single point in our DFT code, 6 runs (100 to 101 atoms): 50 to 144 s each on 16 vCPUs (AMD EPYC, Intel Xeon).", "r²SCAN+rVV10 relaxation in our DFT code, 19 runs (101 atoms): 95 to 820 s each on 16 vCPUs (AMD EPYC, Intel Xeon).", "HSE06 single point in our DFT code (100 atoms): 19 s on one H200.", "HSE06 relaxation in our DFT code, 3 runs (101 atoms): 432 to 3,857 s each on 16 vCPUs (AMD EPYC, Intel Xeon).", "HSE06 relaxation in our DFT code, 13 runs (101 atoms): 16 to 38 s each on one H200.", "r²SCAN+rVV10 search for a lower electronic state in our DFT code, 6 runs (101 atoms): 219 to 594 s each on 16 vCPUs (AMD EPYC, Intel Xeon).", "HSE06 search for a lower electronic state in our DFT code, 4 runs (101 atoms): 44 to 59 s each on one H200.", "HSE06 relaxation in our DFT code, 2 runs (101 atoms): 23 s each on one H100.", "HSE06 search for a lower electronic state in our DFT code, 4 runs (101 atoms): 49 to 78 s each on one H100.", "screened hybrid single point in our DFT code (100 atoms): 42 s on one H200.", "screened hybrid single point with a search for a lower electronic state in our DFT code, 2 runs (101 atoms): 63 to 153 s each on one H100.", "rev-vdW-DF2 single point in our DFT code (100 atoms): 72 s on 16 vCPUs (Intel Xeon).", "rev-vdW-DF2 relaxation with a search for a lower electronic state in our DFT code, 5 runs (101 atoms): 198 to 845 s each on 16 vCPUs (AMD EPYC, Intel Xeon).", "r²SCAN+rVV10 spin–orbit single point in our DFT code (100 atoms): 14 s on one H200.", "r²SCAN+rVV10 spin–orbit single point with a search for a lower electronic state in our DFT code (101 atoms): 18 s on one H100.", "screened hybrid single point with a search for a lower electronic state in our DFT code, 3 runs (101 atoms): 61 to 141 s each on one H200.", "r²SCAN+rVV10 spin–orbit single point with a search for a lower electronic state in our DFT code, 3 runs (101 atoms): 15 to 37 s each on one H200."]}